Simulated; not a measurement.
{"series": "CHCHCHCHCH* → CHCHCHCH* + CH*, on the clean faces of conductors", "what_changes": "the face", "about": "These values are gathered from the members' own records, and the series may have further members that aren't given here. A pair of members is compared in the methods that have both. The methods disagree on it if two put it in opposite orders, each by more than any stated margin, and it's otherwise too close to tell if one is within that margin. Signs are counted likewise. A percentage is null where the mean size is within the margin. Agreement between methods doesn't show that they're right.", "quantities": [{"quantity": "the reaction's energy, in eV", "methods_and_checks": ["Plane-wave PAW DFT. rev-vdW-DF2 made the structures and vibrations, from starts that learned potentials proposed, and r²SCAN+rVV10, optB88-vdW and RPBE are single points on those structures. optB88-vdW is close kin to rev-vdW-DF2, so their agreement shows little, and RPBE has no dispersion, so it binds large fragments too weakly. A star marks what is adsorbed. Each fragment is alone in its cell on a clean face, where a film that grows is crowded and rough. Energies are electronic, with no zero-point energy unless they say so. Against 9 binding energies of H, O and small molecules on Ru, Rh and Ir, derived from measurements, the mean absolute error was 0.33 eV (29% of the mean size) in rev-vdW-DF2, 0.49 (43%) in r²SCAN+rVV10, 0.33 (29%) in optB88-vdW and 0.29 (25%) in RPBE. In rev-vdW-DF2, all of them were too strong. RPBE's error is mostly that of NH₃ and two alkanes, which it binds too weakly or not at all. In rev-vdW-DF2, 7 differences between them of over 0.2 eV (0.61 on average) were 25% off, and 100% had the right sign. So rev-vdW-DF2 missed our pass mark (0.2 eV and 25%, with differences under 50% off and 85% right in sign). Trends between faces are barely tested. No measured case had a halogen, a precursor or a large ligand, or was on Mo or a compound."], "members": [{"member": "Ni₂Al₃(10-11)", "rev-vdW-DF2": -0.6, "r²SCAN+rVV10": -0.75, "optB88-vdW": -0.66, "RPBE": -0.71}, {"member": "TiN(100)", "rev-vdW-DF2": 1.11, "r²SCAN+rVV10": 1.12, "optB88-vdW": 1.14, "RPBE": 1.1}, {"member": "hexagonal MoSi₂(10-11)", "rev-vdW-DF2": -0.07, "r²SCAN+rVV10": -0.23, "optB88-vdW": 0.08, "RPBE": 0.16}], "agreement": {"margin": 0.05, "all methods but RPBE": {"on_each_member's_sign": {"agree": 2, "disagree": 1}, "on_each_pair's_order": {"agree": 3, "disagree": 0}}, "all methods": {"on_each_member's_sign": {"agree": 2, "disagree": 1}, "on_each_pair's_order": {"agree": 3, "disagree": 0}}, "r²SCAN+rVV10 against rev-vdW-DF2": {"on_each_member's_sign": {"agree": 3, "disagree": 0}, "on_each_pair's_order": {"agree": 3, "disagree": 0}, "mean_difference": -0.1, "mean_absolute_difference_as_percent_of_the_mean_size": 18.0, "mean_absolute_difference_in_changes_between_members_as_percent_of_their_mean_size": 9.9}, "optB88-vdW against rev-vdW-DF2": {"on_each_member's_sign": {"agree": 2, "disagree": 1}, "on_each_pair's_order": {"agree": 3, "disagree": 0}, "mean_difference": 0.04, "mean_absolute_difference_as_percent_of_the_mean_size": 13.5, "mean_absolute_difference_in_changes_between_members_as_percent_of_their_mean_size": 12.3}, "RPBE against rev-vdW-DF2": {"on_each_member's_sign": {"agree": 2, "disagree": 1}, "on_each_pair's_order": {"agree": 3, "disagree": 0}, "mean_difference": 0.0367, "mean_absolute_difference_as_percent_of_the_mean_size": 19.7, "mean_absolute_difference_in_changes_between_members_as_percent_of_their_mean_size": 19.9}}}, {"quantity": "the barrier, as the rise from the reactants to the highest of them, the top and the products, in eV", "methods_and_checks": ["Plane-wave PAW DFT. rev-vdW-DF2 made the structures and vibrations, from starts that learned potentials proposed, and r²SCAN+rVV10, optB88-vdW and RPBE are single points on those structures. optB88-vdW is close kin to rev-vdW-DF2, so their agreement shows little, and RPBE has no dispersion, so it binds large fragments too weakly. A star marks what is adsorbed. Each fragment is alone in its cell on a clean face, where a film that grows is crowded and rough. Energies are electronic, with no zero-point energy unless they say so. Against 15 barriers of small molecules on Ru, Rh, Ir and NiAl, derived from measurements (three are those of functionals that match molecular beams, one of them RPBE), the mean absolute error was 0.41 eV (46% of the mean size) in rev-vdW-DF2, 0.50 (55%) in r²SCAN+rVV10, 0.35 (39%) in optB88-vdW and 0.16 (18%) in RPBE. On average rev-vdW-DF2 put the 7 from the gas 0.56 eV (77%) too low, the 5 splittings on the surface 0.29 eV (31%) too low and the 3 recombinations 0.28 eV (22%) too high. In rev-vdW-DF2, 29 differences between them of over 0.2 eV (0.87 on average) were 58% off, and 86% had the right sign. So rev-vdW-DF2 missed our pass mark (0.2 eV and 25%, with differences under 50% off and 85% right in sign). RPBE met it. Trends between faces are barely tested. No measured case had a halogen, a precursor or a large ligand, or was on Mo or a silicide."], "members": [{"member": "Ni₂Al₃(10-11)", "rev-vdW-DF2": 0.9, "r²SCAN+rVV10": 0.88, "optB88-vdW": 0.86, "RPBE": 0.75}, {"member": "TiN(100)", "rev-vdW-DF2": 1.49, "r²SCAN+rVV10": 1.6, "optB88-vdW": 1.56, "RPBE": 1.62}, {"member": "hexagonal MoSi₂(10-11)", "rev-vdW-DF2": 1.11, "r²SCAN+rVV10": 1.16, "optB88-vdW": 1.17, "RPBE": 1.15}], "agreement": {"margin": 0.05, "all methods but RPBE": {"on_each_member's_sign": {"agree": 3, "disagree": 0}, "on_each_pair's_order": {"agree": 3, "disagree": 0}}, "all methods": {"on_each_member's_sign": {"agree": 3, "disagree": 0}, "on_each_pair's_order": {"agree": 3, "disagree": 0}}, "r²SCAN+rVV10 against rev-vdW-DF2": {"on_each_member's_sign": {"agree": 3, "disagree": 0}, "on_each_pair's_order": {"agree": 3, "disagree": 0}, "mean_difference": 0.0467, "mean_absolute_difference_as_percent_of_the_mean_size": 5.1, "mean_absolute_difference_in_changes_between_members_as_percent_of_their_mean_size": 22.0}, "optB88-vdW against rev-vdW-DF2": {"on_each_member's_sign": {"agree": 3, "disagree": 0}, "on_each_pair's_order": {"agree": 3, "disagree": 0}, "mean_difference": 0.03, "mean_absolute_difference_as_percent_of_the_mean_size": 4.9, "mean_absolute_difference_in_changes_between_members_as_percent_of_their_mean_size": 18.6}, "RPBE against rev-vdW-DF2": {"on_each_member's_sign": {"agree": 3, "disagree": 0}, "on_each_pair's_order": {"agree": 3, "disagree": 0}, "mean_difference": 0.00667, "mean_absolute_difference_as_percent_of_the_mean_size": 9.1, "mean_absolute_difference_in_changes_between_members_as_percent_of_their_mean_size": 47.5}}}]}